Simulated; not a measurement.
{"formula": "Li3V2O4F2", "space_group": "P2_1/m", "property": "magnetic ground state among collinear orders", "method": {"name": "r²SCAN+U (U = 1 eV on V)", "program": "dft", "known_error": "On oxides and halides with a U in our tests, it told rightly whether a magnet has a net moment or is an antiferromagnet in 158 of 184, missed measured ordered moments by 0.3 μB on average, and gave an order to 10 of 11 that really have none. Its competing phases and elements may have used any of our builds. Put on one zero, their energies agreed within 0.13 meV per atom in nine of ten, but about one magnetic run in fifty ended in another state."}, "notes": ["The moments are spins alone, and a site's is that within a sphere whose radius is about 0.4 of its atom's shortest bond.", "A label such as V1 counts that element's sites, in the structure's order.", "In our tests on oxides, the gap in r²SCAN with a U missed measured ones by 0.5 eV on average, and was about as often too wide as too narrow."], "caution": "Some of these results are doubtful; see the notes after them.", "structure": {"cell": {"a": 5.035, "b": 5.971, "c": 7.768, "beta": 103.2}, "sites": [["Li", "2e", 0.3254, 0.25, 0.3773], ["Li", "4f", 0.2162, 0.5011, 0.6157], ["V", "2a", 0, 0, 0], ["V", "2e", 0.514, 0.25, 0.9896], ["O", "2e", 0.2224, 0.25, 0.1273], ["O", "2e", 0.7699, 0.25, 0.8632], ["O", "4f", 0.292, -0.0027, 0.864], ["F", "2d", 0.5, 0, 0.5], ["F", "2e", 0.023, 0.25, 0.4826]], "relaxed_in": "r²SCAN+U (U = 1 eV on V)", "starting_structure": "a calculated one from the Materials Project"}, "values": {"magnetic_order": "ferromagnetic", "kind_of_order_is_decided_in_this_method": false, "net_moment_μB_per_formula_unit": 3.0, "magnetisation_T": 0.31, "site_moments_μB": {"V1": 1.44, "V2": 0.89, "O2": -0.04}, "list_of_orders": [{"order": "parallel spins", "energy_meV_per_magnetic_atom": 0}, {"order": "spins opposed in none of the V1–V2 pairs at 2.85 Å, none of the V2–V2 pairs at 2.99 Å and all of the V1–V2 pairs at 7.68 Å", "energy_meV_per_magnetic_atom": 0.0}, {"order": "spins opposed in none of the V1–V2 pairs at 2.85 Å, all of the V2–V2 pairs at 2.99 Å and none of the V1–V2 pairs at 7.68 Å", "energy_meV_per_magnetic_atom": 6.1}, {"order": "spins opposed in all of the V1–V2 pairs at 2.85 Å, all of the V2–V2 pairs at 2.99 Å and none of the V1–V2 pairs at 7.68 Å", "energy_meV_per_magnetic_atom": 34}]}, "ground_state": {"method": "r²SCAN+U", "program": "dft", "energy_above_hull_meV_per_atom": 79}, "notes_on_the_results": {"notes": ["By their coarse meshes of k-points, the list's energies can be several meV off.", "The magnetic order is undecided, since the lowest states are too close to rank with confidence. The values are for one of them.", "This is the lowest state found from 15 collinear starts. The list's distances and energies, per V, are from rougher runs with fewer k-points, on the structure relaxed from parallel spins. The list leaves out further states, from +6.1 up.", "The electrons with a U may settle in several states, and this is the lowest that a search found in this cell."]}}